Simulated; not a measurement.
{"formula": "Cs6Au2BrCl3", "space_group": "C2/m", "property": "orbital make-up of the electronic states", "method": {"name": "r²SCAN+rVV10, with Löwdin's projections of the states", "program": "our DFT code", "known_error": "In our tests on 61 crystals, our DFT code and VASP agreed within 0.05 eV on a centre and 1 point on a share nine times in ten, but another choice of orbitals often changes a share by 10 to 60% of itself, and typically moves a centre by 0.1 eV, or by 0.3 for an early metal's d and 0.7 for a metal's p."}, "notes": ["Our DFT code projects the states on free atoms' orbitals, made orthogonal by Löwdin's method, and our own script averages over energy, so counts and shares are approximate.", "A shell's centre is the mean energy of the middle 80% of its filled states, over all its element's atoms, and its marks are the means around their 10% and 90% points. Its count includes its share of the bonds, so a formally empty shell has one too.", "Energies are from the valence-band top, and states are counted down to −12 eV, or −17 for Cs 5p, Br 4p and Cl 3p. A shell may have gaps between its marks, so its centre is a mean and needn't be a level. Weight in a distant band can pull a mark far out, and the centre too.", "The shares of the highest filled and the lowest empty state are means over any states that are degenerate with them. Those within 0.3 eV can differ, since a flatter band nearby can outweigh that state.", "The empty d shell of Cs isn't projected on, so the other atoms' shares take in part of that weight.", "These states are calculated without spin–orbit coupling, which would split Au 5d, Br 4p and Cs 5p.", "The remaining notes are on the crystal's structure and ground state.", "In our tests on compounds of Rh, Ir, Pd, Pt or Au with oxygen or a halogen, the gap in r²SCAN+rVV10 was typically 30 to 50% narrower than HSE06's, which may itself be too wide."], "caution": "Some of these results are doubtful; see the notes after them.", "values": {"filled_shells": {"Cs 5p": {"electrons_per_atom": 6.0, "centre_eV": -7.33, "lower_mark_eV": -7.5, "upper_mark_eV": -7.2}, "Au 5d": {"electrons_per_atom": 10.0, "centre_eV": -1.09, "lower_mark_eV": -1.2, "upper_mark_eV": -1.0}, "Br 4p": {"electrons_per_atom": 5.8, "centre_eV": -1.32, "lower_mark_eV": -1.7, "upper_mark_eV": -1.2}, "Cl 3p": {"electrons_per_atom": 5.8, "centre_eV": -1.79, "lower_mark_eV": -1.9, "upper_mark_eV": -1.6}}, "shares_within_0.3_eV_of_the_valence_band_top_percent": {"Cl 3p": 2, "Au 5d": 1, "the rest": 97}, "shares_within_0.3_eV_of_the_conduction_band_bottom_percent": {"Cl 3p": 2, "the rest": 98}, "shares_of_the_highest_filled_state_percent": {"Cl 3p": 2, "Au 5d": 1, "the rest": 97}, "shares_of_the_lowest_empty_state_percent": {"Br 4p": 1, "the rest": 99}}, "structure": {"cell": {"a": 21.758, "b": 4.961, "c": 10.005, "beta": 103.8}, "sites": [["Cs", "4i", 0.1637, 0, 0.5931], ["Cs", "4i", 0.1698, 0, 0.0805], ["Cs", "4i", 0.4983, 0, 0.2574], ["Au", "4i", 0.3322, 0, 0.6621], ["Br", "2a", 0, 0, 0], ["Cl", "2c", 0, 0, 0.5], ["Cl", "4i", 0.3339, 0, 0.1637]], "relaxed_in": "r²SCAN+rVV10", "starting_structure": "a calculated one from the Alexandria database"}, "ground_state": {"method": "r²SCAN+rVV10", "program": "our DFT code", "energy_above_hull_meV_per_atom": 65, "magnetic_order": "none"}, "notes_on_the_results": {"notes": ["The highest energy at which Cs 5p holds most of the states is −7.16 eV, and the next band begins 5.15 eV above that.", "The rest of the states lies in shells that aren't named, such as most elements' outer s, or in no orbital, as between the atoms. At the valence-band top and conduction-band bottom it is so large that the named shells are a poor description. Most metals' empty p shells aren't projected on, so their neighbours' counts and shares take in part of that weight."]}, "run_times": {"this_property": ["Our DFT code, r²SCAN+rVV10 single point with density of states (12 atoms, 75 k-points, 864-point k-mesh for the density of states): 1.7 min on 16 vCPUs (Intel Xeon)."]}}